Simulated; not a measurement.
{"formula": "Ta2NbFe8Ga", "space_group": "P3m1", "property": "relaxed structure and formation energy", "method": {"name": "r²SCAN", "program": "dft", "known_error": "On magnetic metals in our tests, it missed measured formation enthalpies by 0.08 eV per atom and volumes by 2% on average. Its competing phases and elements may have used any of our builds. Put on one zero, their energies agreed within 0.13 meV per atom in nine of ten, but about one magnetic run in fifty ended in another state."}, "notes": ["A learned potential took the relaxation's first steps, and DFT finished it. No distortion of lower symmetry was looked for, except any that an order of spins or orbitals brings, so the crystal may be unstable against one.", "The values with spin–orbit coupling rest on a further run, with no atom moved and the spins started along c. All the others leave it out.", "The hull is built from a list of measured and predicted phases of these elements, in the same method. Most of those were relaxed by a learned potential and then loosely by DFT, which in a few left the potential's cell as it was.", "In our tests the cohesive energies of 22 transition metals missed by 0.4 eV per atom on average, and a compound carries its elements' errors in proportion.", "The states at the Fermi level are averaged over about 0.1 eV.", "A label such as Ta1 counts that element's sites, in the structure's order.", "Our list of phases has no other structure of this formula, so none was compared.", "r²SCAN puts the magnetic metals Cr, Fe and Co too low in energy beside many of their compounds, so one that has been made can seem unstable, most of all where that element is among its competing phases. In our tests, the formation energies of CoSb, Co₂P, Zr₂Co, HfCo₂, FeGe, FeSi and Cr₃Si lay about 0.1 to 0.2 eV per atom above measured ones, but those of Pt's alloys with Cr or Fe (CrPt₃, FePt, FePt₃ and Fe₃Pt) lay about as far below.", "r²SCAN can give a metal moments that are too large, or that the real one lacks, and can choose the wrong order."], "caution": "Some of these results are doubtful; see the notes after them.", "values": {"formation_energy_eV_per_atom": -0.05, "energy_above_hull_meV_per_atom": 76, "cohesive_energy_eV_per_atom": 5.26, "band_gap_eV": 0.0, "states_at_fermi_level_per_eV_per_atom": 0.66, "unenhanced_sommerfeld_coefficient_mJ_per_K2_per_mol_of_atoms": 1.56, "density_g_per_cm3": 10.14, "volume_Å3_per_atom": 13.25, "magnetic_order": "ferrimagnetic", "kind_of_order_is_decided_in_this_method": false, "net_moment_μB_per_formula_unit": 15.97, "formation_energy_with_spin_orbit_eV_per_atom": -0.052, "band_gap_with_spin_orbit_eV": 0.0, "states_at_fermi_level_with_spin_orbit_per_eV_per_atom": 0.66, "dimensions_of_bonding": 3, "is_polar": true, "nearest_neighbours_Å": {"Fe–Fe": 2.37, "Fe–Ga": 2.78, "Ta–Fe": 2.78, "Nb–Fe": 2.8}, "neighbours": {"Ta1": "12 Fe (3 at 2.78, 3 at 2.83 and 6 at 2.85 Å), 3 Ga at 2.94 Å and 1 Nb at 3.01 Å", "Ta2": "12 Fe (6 at 2.81 and 6 at 2.84 Å), 1 Ga at 2.94 Å and 3 Nb at 2.96 Å", "Nb": "12 Fe (3 at 2.80, 3 at 2.83 and 6 at 2.84 Å) and 4 Ta (3 at 2.96 and 1 at 3.01 Å)", "Fe1": "6 Fe (3 at 2.41 and 3 at 2.42 Å), 3 Ta at 2.83 Å and 3 Ga at 2.83 Å [icosahedron]", "Fe2": "6 Fe (3 at 2.42 and 3 at 2.43 Å), 3 Nb at 2.83 Å and 3 Ta at 2.84 Å [icosahedron]", "Fe3": "6 Fe (2 at 2.37, 2 at 2.42 and 2 at 2.46 Å), 1 Ga at 2.78 Å, 2 Nb at 2.84 Å and 3 Ta (1 at 2.84 and 2 at 2.85 Å) [icosahedron]", "Fe4": "6 Fe at 2.40 to 2.44 Å, 3 Ta (1 at 2.78 and 2 at 2.81 Å), 1 Nb at 2.80 Å and 2 Ga at 2.85 Å [icosahedron]", "Ga": "12 Fe (3 at 2.78, 3 at 2.83 and 6 at 2.85 Å) and 4 Ta at 2.94 Å"}, "lowest_mixture_of_other_formulas": [{"formula": "TaFe5", "space_group": "F-43m", "share_of_atoms": 0.667, "formation_energy_eV_per_atom": -0.043, "structure_is_from": "Alexandria"}, {"formula": "Ta2Fe3Ga", "space_group": "P6_3/mmc", "share_of_atoms": 0.167, "formation_energy_eV_per_atom": -0.21, "structure_is_from": "Alexandria"}, {"formula": "Nb3Ga2", "space_group": "P4/mbm", "share_of_atoms": 0.139, "formation_energy_eV_per_atom": -0.449, "structure_is_from": "the Materials Project"}, {"formula": "Fe", "share_of_atoms": 0.028}], "energy_above_that_mixture_meV_per_atom": 76}, "structure": {"cell": {"a": 4.836, "c": 7.85}, "sites": [["Ta", "1a", 0, 0, 0], ["Ta", "1b", "1/3", "2/3", 0.4901], ["Nb", "1a", 0, 0, 0.617], ["Fe", "1c", "2/3", "1/3", 0.0575], ["Fe", "1c", "2/3", "1/3", 0.5582], ["Fe", "3d", 0.4968, 0.5032, 0.8077], ["Fe", "3d", 0.8349, 0.1651, 0.3067], ["Ga", "1b", "1/3", "2/3", 0.1155]], "relaxed_in": "r²SCAN", "before_relaxation": {"source": "a calculated one, made by putting other elements into a structure from the Materials Project or the Crystallography Open Database and relaxing it with the learned potential PET-OMat", "space_group": "P3m1", "cell": {"a": 4.762, "c": 7.82}, "sites": [["Ta", "1a", 0, 0, 0], ["Ta", "1b", "1/3", "2/3", 0.4838], ["Nb", "1a", 0, 0, 0.6254], ["Fe", "1c", "2/3", "1/3", 0.0572], ["Fe", "1c", "2/3", "1/3", 0.5639], ["Fe", "3d", 0.4963, 0.5037, 0.8091], ["Fe", "3d", 0.835, 0.165, 0.3086], ["Ga", "1b", "1/3", "2/3", 0.1168]]}}, "notes_on_the_results": {"notes": ["The formation energy is relative to bcc Ta, bcc Nb, ferromagnetic bcc Fe and α-Ga.", "The magnetic order is undecided, since the lowest states are too close to rank with confidence."]}, "run_times": {"relaxation_and_ground_state": ["The learned potential PET-OMat, first guess at the structure, which DFT may not use (12 atoms): 7 s on 4 vCPUs (AMD EPYC).", "r²SCAN single point, 3 runs (12 atoms, spin-polarised): from 52 s (75 k-points) to 96 s (320 k-points, light settings) on 4 vCPUs, summing to 4.0 min.", "r²SCAN single point (12 atoms, 320 k-points, spin-polarised, light settings): 3.7 min on 16 vCPUs (AMD EPYC 9R45).", "r²SCAN relaxation, 3 runs (spin-polarised): from 72 s (24 atoms, 144 k-points, 6 steps) to 91 s (12 atoms, 288 k-points, 6 steps) on 4 vCPUs (Intel Xeon), summing to 4.0 min.", "r²SCAN relaxation (24 atoms, 128 k-points, spin-polarised, 6 steps): 2.5 min on 16 vCPUs (AMD EPYC).", "r²SCAN single point, 23 runs: from 21 s (12 atoms, 320 k-points, light settings) to 3.0 min (12 atoms, 800 k-points, spin-polarised) on 4 vCPUs, summing to 20 min.", "r²SCAN single point, 6 runs (spin-polarised): from 18 s (12 atoms, 8×8×8 k-mesh, light settings) to 1.7 min (24 atoms, 256 k-points, light settings) on 16 vCPUs, summing to 4.5 min.", "r²SCAN single point (24 atoms, 160 k-points, spin-polarised, light settings): 5 s on one H100 GPU.", "r²SCAN single point with band energies (12 atoms, 800 k-points, bands at 190 k-points, spin-polarised): 69 s on 16 vCPUs (AMD EPYC).", "r²SCAN single point with density of states (12 atoms, 144 k-points, 1,152-point k-mesh for the density of states, spin-polarised): 56 s on 4 vCPUs (Intel Xeon 6975P-C).", "r²SCAN+SOC single point with density of states (12 atoms, 144 k-points, 1,152-point k-mesh for the density of states): 20 s on one H100 GPU.", "Together these used 5.1 vCPU-hours and 25 s of an H100."]}}